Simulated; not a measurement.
{"formula": "ThAs", "space_group": "Fm-3m", "property": "relaxed structure and formation energy", "method": {"name": "r²SCAN+rVV10", "program": "our DFT code", "known_error": "On compounds with a large volume per atom in our tests, it missed measured formation enthalpies by 0.06 eV per atom and volumes by 1.7% on average. Its competing phases and elements may have used any of our builds. Put on one zero, their energies agreed within 0.13 meV per atom in nine of ten, but about one magnetic run in fifty ended in another state."}, "notes": ["A learned potential took the relaxation's first steps, and DFT finished it. No distortion of lower symmetry was looked for, except any that an order of spins or orbitals brings, so the crystal may be unstable against one.", "The values with spin–orbit coupling rest on a further run, with no atom moved. All the others leave it out. In our tests on ThN and ThTe, the coupling raised the formation energy by 0.01 eV per atom in our DFT code, but by 0.06 and 0.03 in VASP.", "The hull is built from a list of measured and predicted phases of these elements, in the same method. Most of those were relaxed by a learned potential and then loosely by DFT, which in a few left the potential's cell as it was.", "In our tests the cohesive energies of Th to Cm missed by up to 1 eV per atom.", "The states at the Fermi level are averaged over about 0.1 eV.", "The formation energy is relative to fcc Th and grey As.", "Thorium has no stable isotope, so this crystal is radioactive."], "structure": {"cell": {"a": 5.992}, "sites": [["Th", "4a", 0, 0, 0], ["As", "4b", 0.5, 0.5, 0.5]], "relaxed_in": "r²SCAN+rVV10", "before_relaxation": {"source": "a measured one from the Crystallography Open Database", "space_group": "Fm-3m", "cell": {"a": 5.972}, "sites": [["Th", "4a", 0, 0, 0], ["As", "4b", 0.5, 0.5, 0.5]]}}, "values": {"formation_energy_eV_per_atom": -1.603, "energy_above_hull_meV_per_atom": 0, "cohesive_energy_eV_per_atom": 6.31, "band_gap_eV": 0.0, "states_at_fermi_level_per_eV_per_atom": 0.64, "unenhanced_sommerfeld_coefficient_mJ_per_K2_per_mol_of_atoms": 1.51, "density_g_per_cm3": 9.48, "volume_Å3_per_atom": 26.9, "magnetic_order": "none", "formation_energy_with_spin_orbit_eV_per_atom": -1.601, "band_gap_with_spin_orbit_eV": 0.0, "states_at_fermi_level_with_spin_orbit_per_eV_per_atom": 0.62, "dimensions_of_bonding": 3, "is_polar": false, "nearest_neighbours_Å": {"Th–As": 3.0}, "neighbours": {"Th": "6 As at 3.00 Å [ThAs₆ octahedron]", "As": "6 Th at 3.00 Å"}, "lowest_mixture_of_other_formulas": [{"formula": "Th4As3", "space_group": "I-43d", "share_of_atoms": 0.5, "formation_energy_eV_per_atom": -1.2, "structure_is_by_analogy": true}, {"formula": "Th3As4", "space_group": "I-43d", "share_of_atoms": 0.5, "formation_energy_eV_per_atom": -1.566, "structure_is_from": "the Materials Project"}], "energy_above_that_mixture_meV_per_atom": -220}, "measured": ["Measured at an unlisted temperature: a = 5.972 Å (Wyckoff, Crystal Structures, volume 1, 1963; COD 9008741). The relaxed volume is 1.0% larger.", "The measured bulk modulus is 118 GPa, by compression (quoted by Kanchana et al., Acta Crystallographica Section B: Structural Science, Crystal Engineering and Materials, 2014).", "Measured: volume 26.62 Å³/atom (diffraction)."], "notes_on_the_results": {"notes": ["Through its 6 As, Th shares edges with 12 Th, and corners with 6 Th (Th–As–Th 180°).", "Learned potentials relaxed some other structures of this formula and put them higher, and DFT didn't calculate them. The nearest are in space groups P6_3/mmc and Pm-3m, and are estimated to lie about 105 and 350 meV per atom higher.", "The relaxed crystal is itself among the listed phases, one from the Materials Project, and the Materials Project or the COD lists a sample in its space group.", "No lower state came from starting with parallel spins."]}, "run_times": {"relaxation_and_ground_state": ["Our DFT code, r²SCAN+rVV10 single point, 4 runs (2 atoms): from 4 s (6×6×6 k-mesh, spin-polarised) to 6 s (1,024 k-points, spin-polarised, light settings) on 4 vCPUs (AMD EPYC), summing to 19 s.", "Our DFT code, r²SCAN+rVV10 relaxation, 2 runs (2 atoms): 8 s (12×12×12 k-mesh, 4 steps) and 9 s (16×16×16 k-mesh, 3 steps) on 4 vCPUs (AMD EPYC).", "Our DFT code, r²SCAN+rVV10 single point with band energies (2 atoms, 9×9×9 k-mesh, bands at 145 k-points): 5 s on 4 vCPUs (AMD EPYC).", "Our DFT code, r²SCAN+rVV10 single point with density of states (2 atoms, 14×14×14 k-mesh): 6 s on 4 vCPUs (AMD EPYC).", "Our DFT code, r²SCAN+rVV10+SOC single point with density of states (2 atoms, 14×14×14 k-mesh): 6 s on 16 vCPUs (AMD EPYC).", "Together these used 4.7 vCPU-minutes."]}}